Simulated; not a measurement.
{"molecule": "MgCpH", "what": "The cross section and rate for the ionisation of (cyclopentadienyl)hydridomagnesium by electrons, with its polarisability, in the gas", "formula": "C5H6Mg", "ligands": {"Cp": "cyclopentadienyl"}, "about": "Each species is calculated as one molecule in vacuum, in its lowest form found. Molecules are chosen to fill series, and some have never been made.", "series": ["The ions of MCpH, in the gas", "The ions of MgHX, in the gas", "The ions of MgCpX, in the gas", "The ions of MgCp₂₋ₙHₙ, in the gas"], "method": {"structure": "The lowest form found of the neutral, a singlet, from starts that the learned potential OrbMol-v2 proposed. It was relaxed in ωB97X-D3(BJ), in PySCF.", "cross_section": "The binary-encounter-Bethe (BEB) model of Kim and Rudd (Phys. Rev. A 50, 3954), a formula with no fitted constant, on the binding and kinetic energies of Hartree–Fock orbitals from PySCF 2.15.1. Those are in def2-TZVP. The level with the largest share (99%) of the orbital that ωB97X-D3(BJ)'s ion lacks is moved to ωB97M-V's vertical ionisation energy, as is any that lies above that, and the others keep Hartree–Fock's energies, which are often too deep. The rates depend strongly on those levels, so they're rougher than the peak. It's the total over all the ions that a collision gives, but leaves out excitation followed by autoionisation. Orbitals of like energies are listed together. Atoms beyond Ne have that basis uncontracted, and SBKJC core potentials, after Huo and Kim (Chem. Phys. Lett. 319, 576). Ionisation from those cores is left out.", "on_G₀W₀'s_levels": "The same sum, on ωB97X-D3(BJ)'s orbitals in that basis, with their binding energies from PySCF's G₀W₀ (density-fitted, by analytic continuation), and with no level moved. Each estimates a band of the photoelectron spectrum, without spin–orbit coupling, though beyond about 20 eV a real band often breaks up into satellites. Levels that DFT puts deeper than 40 eV only keep DFT's energies, and are marked so. A level's make-up is Löwdin's, in the free atoms' orbitals.", "dipole_and_polarisability": "ωB97M-V without its VV10 term, in PySCF, with all electrons in x2c-TZVPPall and diffuse functions. The polarisability is the electronic part alone, from the dipole in small static fields."}, "checks_against_measurements": ["On 13 measured peak cross sections of main-group molecules (etchants, CO2 and halides of Si, Ga, Ge and Sn), BEB on Hartree–Fock's levels is off by a mean of 1.54 Å² (20.6%), and it misses the limits that were set beforehand (20% in values, 50% in their differences, and 85% of those with the right sign). Its mean signed error is -9.8%, and its largest is 3.71 Å². Its differences between related molecules are 38% off, and 10 of the 11 that are clearly not zero have the right sign. On those 13, BEB on G₀W₀'s levels is off by 22.7%, and misses the limits too. On 7 more (alcohols, oxides of nitrogen and C2H2), which are too few to judge, the two are off by 12.5% and 20.6%, or 16.1% and 19.5% with a rough value for SiMe4.", "The rates, and the cross sections away from the peak, aren't checked.", "On 240 measured photoelectron bands up to 20 eV, of 50 small closed-shell molecules with no metal (matched in order), G₀W₀ is off by a mean of 0.24 eV (1.6%) and at most 1.0 eV, which passes the limit of 3% that was set beforehand. On 58 measured first bands of closed shells, many with heavy atoms, G₀W₀ is off by a mean of 0.15 eV (1.3%) and at most 0.5 eV, which passes the limit of 3% that was set beforehand. Radicals' aren't checked.", "On 16 measured polarisabilities (of hydrides, halides, three metallocenes and OsO4), ωB97M-V is off by a mean of 0.31 Å³ (3.6%), which passes the limit of 6% that was set beforehand, as do its trends. It had no case like this one, so this counts as unchecked."], "vertical_ionisation_energy_eV": {"ωB97M-V": 8.99, "PBE0-D3(BJ)": 8.94, "r²SCAN-D4": 8.92, "B2GP-PLYP-D3(BJ)": 9.0, "CCSD(T)": 9.02}, "Hartree–Fock_orbitals_[binding_eV,kinetic_eV,electrons]": [[9.0, 27.3, 4, "moved to the ionisation energy"], [10.3, 10.1, 2], [14.5, 36.8, 4], [15.1, 22.2, 2], [15.2, 34.5, 4], [19.5, 26.0, 2], [20.3, 35.7, 4], [26.3, 41.1, 4], [32.1, 37.6, 2], [305.7, 435.9, 10]], "BEB_cross_section_Å²": {"10 eV": 0.38, "12 eV": 1.5, "15 eV": 3.09, "20 eV": 6.05, "30 eV": 10.2, "50 eV": 13.2, "70 eV": 13.7, "100 eV": 13.0, "200 eV": 10.0, "500 eV": 5.78, "1000 eV": 3.48}, "its_peak": {"eV": 67, "Å²": 13.7}, "BEB_rate_coefficient_for_Maxwellian_electrons_m³_per_s": {"kT = 2 eV": {"value": 6.7e-16, "with_the_methods'_highest_and_lowest_ionisation_energies": [6.6e-16, 7e-16]}, "kT = 3 eV": {"value": 4.4e-15, "with_the_methods'_highest_and_lowest_ionisation_energies": [4.4e-15, 4.5e-15]}, "kT = 5 eV": {"value": 2.4e-14, "with_the_methods'_highest_and_lowest_ionisation_energies": [2.4e-14, 2.4e-14]}, "kT = 10 eV": {"value": 1.1e-13, "with_the_methods'_highest_and_lowest_ionisation_energies": [1.1e-13, 1.1e-13]}}, "on_G₀W₀'s_levels": {"G₀W₀_levels_[binding_eV,kinetic_eV,electrons,make-up]": [[9.1, 29.1, 4, "98% C 2p"], [10.1, 10.4, 2, "75% H 1s, 21% Mg 3s"], [13.3, 37.3, 4, "79% C 2p"], [13.8, 23.1, 2, "90% C 2p"], [14.0, 35.4, 4, "71% C 2p, 26% H 1s"], [17.8, 26.3, 2, "57% C 2p, 30% H 1s"], [18.2, 36.5, 4, "48% C 2p, 25% C 2s"], [22.7, 41.8, 4, "55% C 2s, 30% C 2p"], [27.2, 38.1, 2, "64% C 2s, 25% C 2p"], [279.7, 435.4, 10, "99% C 1s", "DFT's"]], "BEB_cross_section_Å²": {"10 eV": 0.329, "12 eV": 1.48, "15 eV": 3.39, "20 eV": 6.76, "30 eV": 11.3, "50 eV": 14.6, "70 eV": 15.0, "100 eV": 14.2, "200 eV": 10.9, "500 eV": 6.26, "1000 eV": 3.76}, "its_peak": {"eV": 66, "Å²": 15.0}, "BEB_rate_coefficient_for_Maxwellian_electrons_m³_per_s": {"kT = 2 eV": 6.8e-16, "kT = 3 eV": 4.7e-15, "kT = 5 eV": 2.6e-14, "kT = 10 eV": 1.2e-13}, "agreement": "Its first level, at 9.07 eV, is 1% above ωB97M-V's vertical ionisation energy. Its peak is 10% above that on Hartree–Fock's levels, and its rate at kT = 3 eV is 5% above theirs."}, "in_ωB97M-V": {"dipole_moment_D": 1.27, "mean_polarisability_Å³": 11.8}, "atoms_in_ωB97X-D3(BJ)_Å": "Mg 0.000 0.000 0.000; C -1.894 -1.185 -0.604; C -0.795 -1.734 -1.311; C -0.286 -0.734 -2.176; C -1.071 0.434 -2.006; C -2.065 0.155 -1.034; H -2.507 -1.702 0.121; H -0.423 -2.746 -1.220; H 0.543 -0.848 -2.862; H -0.946 1.367 -2.537; H -2.832 0.838 -0.696; H 1.049 0.526 1.224", "run_times": ["ωB97X-D3(BJ) relaxations of a neutral species, with its vibrations, and its single points in four functionals and with spin–orbit coupling, and its ions at that structure, its Hartree–Fock orbitals and its dipole in small fields, in PySCF (12 atoms): 778 s on 4 vCPUs (AMD EPYC).", "ωB97X-D3(BJ) single points of a neutral and its cation, with the neutral's Hartree–Fock orbitals and G0W0 levels, in PySCF (12 atoms): 48 s on 4 vCPUs (AMD EPYC)."]}